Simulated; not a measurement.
{"formula": "La2HgO2S2", "space_group": "P4_2/nmc", "property": "refractive index and optical absorption", "method": {"name": "r²SCAN by independent particles, moved to HSE06's gap, without excitons, local fields, phonons or spin–orbit coupling", "program": "dft", "known_error": "In our tests on 54 crystals with direct gaps over 1.2 eV, it missed the refractive index measured below the gap by 3% on average, while Abbe numbers were about a quarter too high, and absorption near the edge was often only half the measured."}, "notes": ["If p, d or f levels of Hg form a band edge, spin–orbit coupling mixes them, which can shrink the spread between polarisations. r²SCAN misplaces the f levels of La, so the transitions from or to them are unreliable.", "The onsets share the error of HSE06's gap. In our tests on 150 semiconductors to which it gave 1 to 4 eV, HSE06 missed the measured gap by 0.3 eV on average, and was up to about 1 eV too narrow in ionic ones.", "The remaining notes are on the crystal's structure and ground state.", "The gap in r²SCAN is typically 20 to 30% too narrow, by our tests."], "values": {"refractive_index_at_long_wavelengths": 2.43, "electronic_permittivity": 5.89, "refractive_index_at_589_nm": 2.59, "refractive_index_at_589_nm_by_polarisation": {"across c": 2.6, "along c": 2.57}, "birefringence_at_long_wavelengths": 0.017, "birefringence_at_589_nm": 0.035, "abbe_number": null, "onset_of_direct_absorption_at_1_per_μm_eV": 2.68, "onset_above_band_gap_eV": 0.04, "onset_of_direct_absorption_at_10_per_μm_eV": 3.34, "direct_absorption_at_589_nm_per_μm": 0, "efficiency_of_an_ideal_solar_cell_0.5_μm_thick_by_direct_absorption_percent": 8.8}, "structure": {"origin_choice": 2, "cell": {"a": 4.024, "c": 17.957}, "sites": [["La", "4d", 0.25, 0.25, 0.0696], ["Hg", "2a", 0.75, 0.25, 0.75], ["O", "4c", 0.75, 0.25, 0.5015], ["S", "4d", 0.25, 0.25, 0.3413]], "relaxed_in": "r²SCAN", "starting_structure": "a calculated one, made by putting other elements into a structure from the Materials Project or the Crystallography Open Database and relaxing it with the learned potential PET-OMat"}, "ground_state": {"method": "r²SCAN", "program": "dft", "energy_above_hull_meV_per_atom": 22, "magnetic_order": "none"}, "notes_on_the_results": {"notes": ["Every transition is moved up by 0.61 eV, which makes the least direct gap 2.64 eV, as in HSE06. That is also its band gap.", "The transition across r²SCAN's least direct gap, at Γ, is allowed: its Kane energy 2|p|²/m is 2.49 eV, as a mean over polarisations (3.7 across c and 0.00 along c). That is summed over the 2 transitions within about 0.03 eV of the lowest.", "Some polarisation reaches 1 per μm at 2.66 eV, and at 2.93 eV all of them do, a spread of 0.26 eV. By axis, it is first reached at 2.66 eV across c and 2.93 eV along c.", "Up to 10 eV, the mean ε₂, smoothed by 0.1 eV, has peaks of 6.8 at 4.0 eV, 7.6 at 5.6 eV, 7.2 at 6.1 eV and 5.9 at 7.9 eV.", "The mean index rises by 0.1768 from 656 to 486 nm, for an Abbe number of 9.0, which doesn't count, since the crystal absorbs at or near those wavelengths.", "Sunlight (AM1.5G) offers 4.6 mA/cm² above the band gap of 2.64 eV, of which a film 500 nm thick on a mirror, with no reflection at its front, absorbs 4.1. With only the radiative loss of a perfect absorber with that gap, a film's efficiency would be 8.8%."]}, "run_times": {"this_property": ["HSE06 single point with band energies (14 atoms, 36 k-points, bands at 3 k-points): 25 s on 16 vCPUs (Intel Xeon).", "r²SCAN single point with independent-particle optics (14 atoms, 64 k-points, 16-point k-mesh for the optics, 170 bands, k·p interpolation between the k-points): 92 s on 4 vCPUs (Intel Xeon).", "r²SCAN single point with independent-particle optics (14 atoms, 64 k-points, 1 k-point for the optics, 72 empty bands): 36 s on 4 vCPUs (Intel Xeon).", "Together these used 15 vCPU-minutes."]}}